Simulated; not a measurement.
{"formula": "Nb2Mn4Ga3C3", "space_group": "C2/c", "property": "orbital make-up of the electronic states", "method": {"name": "r²SCAN, with Löwdin's projections of the states", "program": "our DFT code", "known_error": "In our tests on 61 crystals, our DFT code and VASP agreed within 0.05 eV on a centre and 1 point on a share nine times in ten, but another choice of orbitals often changes a share by 10 to 60% of itself, and typically moves a centre by 0.1 eV, or by 0.3 for an early metal's d and 0.7 for a metal's p."}, "notes": ["Our DFT code projects the states on free atoms' orbitals, made orthogonal by Löwdin's method, and our own script averages over energy, so counts and shares are approximate.", "A shell's centre is the mean energy of the middle 80% of its filled states, over all its element's atoms, and its marks are the means around their 10% and 90% points. Its count includes its share of the bonds, so a formally empty shell has one too.", "Energies are from the Fermi level, and states are counted down to −12 eV, or −17 for Nb 4d, Ga 4s, Ga 4p and C 2p. A shell may have gaps between its marks, so its centre is a mean and needn't be a level. Weight in a distant band can pull a mark far out, and the centre too.", "Densities of states are of both spins, and are converged to about 5%, except beside narrow peaks and in dips. Those at the Fermi level are averaged over about 0.1 eV, so beside a steep edge they take in its tail.", "The rest of the states lies in shells that aren't named, such as most elements' outer s, or in no orbital, as between the atoms. Most metals' empty p shells aren't projected on, so their neighbours' counts and shares take in part of that weight.", "The remaining notes are on the crystal's structure and ground state.", "r²SCAN can give a metal moments that are too large, or that the real one lacks, and can choose the wrong order."], "values": {"filled_shells": {"Nb 4d": {"electrons_per_atom": 4.2, "centre_eV": -3.43, "lower_mark_eV": null, "upper_mark_eV": -0.7}, "Mn 3d": {"electrons_per_atom": 5.6, "centre_eV": -2.97, "lower_mark_eV": -5.5, "upper_mark_eV": -0.9}, "Ga 4s": {"electrons_per_atom": 1.1, "centre_eV": -7.13, "lower_mark_eV": -10.1, "upper_mark_eV": -3.1}, "Ga 4p": {"electrons_per_atom": 2.3, "centre_eV": -3.87, "lower_mark_eV": null, "upper_mark_eV": -1.3}, "C 2p": {"electrons_per_atom": 3.3, "centre_eV": -4.81, "lower_mark_eV": -6.5, "upper_mark_eV": -2.3}}, "states_at_the_fermi_level_per_eV_per_atom": 0.35, "mean_states_per_eV_per_atom_in_ranges_from_the_fermi_level": {"−1.5 to 0 eV": 0.45, "−0.3 to 0 eV": 0.35, "0 to 0.3 eV": 0.37, "0 to 1.5 eV": 0.51}, "shares_at_the_fermi_level_percent": {"Mn 3d": 51, "Nb 4d": 27, "Ga 4p": 9, "C 2p": 7, "Ga 4s": 2, "the rest": 5}, "states_at_the_fermi_level_per_eV_per_atom_of_its_element": {"Nb 4d": 0.57, "Mn 3d": 0.53, "Ga 4s": 0.022, "Ga 4p": 0.12, "C 2p": 0.094}}, "structure": {"cell": {"a": 9.024, "b": 5.209, "c": 13.006, "beta": 103.36}, "sites": [["Nb", "8f", 0.0495, 0.0832, 0.8998], ["Mn", "8f", 0.1114, 0.4168, 0.0843], ["Mn", "8f", 0.2215, 0.4164, 0.4159], ["Ga", "4e", 0, 0.5128, 0.25], ["Ga", "8f", 0.2021, 0.1184, 0.2504], ["C", "4c", 0.25, 0.25, 0], ["C", "8f", 0.0835, 0.2502, 0.5001]], "relaxed_in": "r²SCAN", "starting_structure": "a calculated one from the Open Quantum Materials Database"}, "ground_state": {"method": "r²SCAN", "program": "our DFT code", "energy_above_hull_meV_per_atom": 52, "magnetic_order": "ferromagnetic"}, "notes_on_the_results": {"notes": ["Part of Nb 4d lies far down, among the s bands, which pull its lower mark down to −8.6 eV, so that isn't given as a value.", "Part of Ga 4p lies far down, among the s bands, which pull its lower mark down to −8.5 eV, so that isn't given as a value.", "Within 1.5 eV of the Fermi level the density of states, per eV and atom and averaged over about 0.1 eV, is highest (0.61) at +0.95 eV. Within 1.5 eV of the Fermi level it is lowest (0.34) at +0.05 eV."]}, "run_times": {"this_property": ["Our DFT code, r²SCAN single point with density of states (24 atoms, 192 k-points, 1,350-point k-mesh for the density of states, spin-polarised): 13 min on 16 vCPUs (Intel Xeon)."]}}